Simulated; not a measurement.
{"formula": "BiSnBS4", "space_group": "P2_1", "property": "point defect", "of": {"defect": "Bi vacancy"}, "method": {"name": "HSE06 supercell at one k-point, with the atoms held where r²SCAN+rVV10 left them after a search in PBEsol, and corrected for its size", "program": "VASP 6.6.1, with our DFT code for the band gap and the permittivities, and pydefect 0.10.1 for the correction"}, "notes": ["Charges from +1 to −3 were calculated, in a supercell of 56 atoms whose images lie 11.2 Å apart. There, at one mean-value k-point, away from Γ, VASP relaxed 32 defect structures with PBEsol, and then, with r²SCAN+rVV10, the best at each charge that the defect held. A relaxation stops, often at its first step in the second functional, once it is predicted to gain under 4 meV more in the first or 8 meV in the second, and that gain is counted. One that runs out of steps may have up to 50 meV left. The size correction (after Kumagai and Oba) uses a static permittivity of 11 to 56 by axis.", "Only the nearest neighbours are listed, so longer bonds may be left out.", "The remaining notes are on the crystal's structure and ground state.", "Without spin–orbit coupling, the gap in r²SCAN+rVV10 of a compound of Pb, Bi or Po can be far wider than the real one, as it is in PbTe and Bi₂Te₃.", "With spin–orbit coupling a gap in r²SCAN+rVV10 is usually too narrow, so it needn't be nearer the real one than the gap without."], "caution": "Some of these results are doubtful; see the notes after them.", "structure": {"cell": {"a": 5.979, "b": 6.267, "c": 9.124, "beta": 107.63}, "sites": [["Bi", "2a", 0.1919, 0, 0.355], ["Sn", "2a", 0.2301, 0.0724, 0.9426], ["B", "2a", 0.3468, 0.4963, 0.3032], ["S", "2a", 0.0651, 0.4929, 0.3398], ["S", "2a", 0.0967, 0.4801, 0.9218], ["S", "2a", 0.4931, 0.251, 0.2826], ["S", "2a", 0.5035, 0.7403, 0.2988]], "relaxed_in": "r²SCAN+rVV10", "starting_structure": "a guess, made by putting other elements into another crystal's structure, and relaxing or resizing it with learned potentials"}, "values": {"host_band_gap_eV": 2.05, "stable_charges": null, "transition_levels": [{"charges": "+1/-1", "above_valence_band_eV": null, "below_conduction_band_eV": null}, {"charges": "-1/-3", "above_valence_band_eV": 1.07, "below_conduction_band_eV": 0.98}]}, "ground_state": {"method": "r²SCAN+rVV10", "program": "our DFT code", "energy_above_hull_meV_per_atom": 0, "magnetic_order": "none"}, "notes_on_the_results": {"notes": ["VASP then ran HSE06 on five of the defect's structures and on the perfect cell, with the atoms held. Those are the states that were stable in r²SCAN or might become so, and the hybrid hasn't tested any other charge. The valence-band top is the perfect cell's highest level, moved by r²SCAN's step from its k-point to the true top, and the gap of 2.1 eV is HSE06's by our DFT code. These values leave out spin–orbit coupling, which narrows the ground state's gap by 0.18 eV.", "As the Fermi level rises through the gap, the defect's charge seems to go from +1 to −1, then −3. (+1/−1) isn't settled: at a charge of 0, its hole might trap itself in so polar a crystal, and no distortion that would trap it was calculated. Whatever that state's energy, the charges +1 and −1 cross 0.71 eV above the valence-band top and 1.35 eV below the conduction-band bottom, so the acceptor level is at least that deep. The charge of +1 may not be stable at all, since the state at a charge of 0 may lie lower. (−1/−3) lies 1.07 eV above the valence-band top and 0.98 eV below the conduction-band bottom. It takes more than one electron at once (negative U), and there the charge −2 lies 0.44 eV higher.", "Counting from the valence-band top, the study from r²SCAN+rVV10's energies, in the same gap, has (+1/−1) unsettled at 0.66 eV; (−1/−3) at 0.93 eV.", "At a charge of −3, its 3 nearest S (at first 2.60 to 2.64 Å away) move by up to 0.2 Å outwards and 0.1 Å inwards. At a charge of −1, one S atom nearby moves 1.1 Å towards the site, and then has 1 S at 2.09 Å, while 2 other S atoms move 0.6 to 0.7 Å towards the site. At a charge of +1, one S atom nearby moves 2.3 Å, into the empty site, and then has 2 S at 2.09 Å.", "At a charge of −1 at least one starting structure didn't settle, or rearranged the whole cell, and is left out. At a charge of −1 or above, the vacancy's holes can bond the anions around it in many ways. So further starting structures brought those anions together, or moved one towards the empty site. The most promising new structures, if any, were also relaxed in r²SCAN+rVV10, and count where it finds them clearly lower. A still lower one isn't ruled out."], "on_the_method": {"known_error": "This sort of defect wasn't checked systematically, but donors' levels deeper than 0.1 eV were 0.3 eV from measured ones on average, and anion vacancies' 0.5 eV."}}, "run_times": {"this_property": ["Our DFT code, r²SCAN single point, 2 runs (14 atoms): 10 s (30 k-points) and 26 s (120 k-points) on 4 vCPUs (AMD EPYC).", "Our DFT code, r²SCAN single point with band energies (14 atoms, 30 k-points, bands at 100 k-points): 16 s on 16 vCPUs (AMD EPYC).", "Our DFT code, r²SCAN single point with band energies, 2 runs (14 atoms, 30 k-points): 22 s (bands at 35 k-points) and 26 s (bands at 40 k-points) on 4 vCPUs (AMD EPYC).", "Our DFT code, HSE06 single point with band energies (14 atoms, 30 k-points, bands at 5 k-points): 88 s on 16 vCPUs (AMD EPYC).", "Our DFT code, r²SCAN single point with band energies (14 atoms, 60 k-points, bands at 4 k-points): 20 s on 4 vCPUs (AMD EPYC).", "Our DFT code, r²SCAN DFPT Γ-point phonons, permittivity and Born charges with their ground state (14 atoms, 60 k-points, further k-points of its own for the field's response): 61 s on 16 vCPUs (AMD EPYC).", "Our DFT code, r²SCAN DFPT Γ-point phonons with their ground state (14 atoms, 200 k-points): 87 s on 16 vCPUs (AMD EPYC).", "pydefect, finite-size charge corrections, 48 runs: 1 to 4 s each on 4 vCPUs (AMD EPYC), summing to 1.8 min.", "Its runs, timed or not, include those on the perfect crystal, and the semilocal search for the defect's structures."]}}